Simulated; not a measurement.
{"formula": "ZrMoSi", "space_group": "Pmmn", "property": "relaxed structure and formation energy", "method": {"name": "r²SCAN", "program": "dft", "known_error": "On alloys and other crystals with few anions or none in our tests, it missed measured formation enthalpies by 0.05 eV per atom and volumes by 1.5% on average. Its competing phases and elements may have used any of our builds. Put on one zero, their energies agreed within 0.13 meV per atom in nine of ten, but about one magnetic run in fifty ended in another state."}, "notes": ["A learned potential took the relaxation's first steps, and DFT finished it. No distortion of lower symmetry was looked for, except any that an order of spins or orbitals brings, so the crystal may be unstable against one.", "The hull is built from a list of measured and predicted phases of these elements, in the same method. Most of those were relaxed by a learned potential and then loosely by DFT, which in a few left the potential's cell as it was.", "In our tests the cohesive energies of 22 transition metals missed by 0.4 eV per atom on average, and a compound carries its elements' errors in proportion.", "The states at the Fermi level are averaged over about 0.1 eV.", "The formation energy is relative to ω-Zr (lower in r²SCAN than its usual form), bcc Mo and diamond Si."], "structure": {"origin_choice": 2, "cell": {"a": 3.459, "b": 4.083, "c": 7.243}, "sites": [["Zr", "2a", 0.25, 0.25, 0.1445], ["Mo", "2b", 0.25, 0.75, 0.5074], ["Si", "2a", 0.25, 0.25, 0.7559]], "relaxed_in": "r²SCAN", "before_relaxation": {"source": "a calculated one from the Alexandria database", "space_group": "Pmmn", "origin_choice": 2, "cell": {"a": 3.474, "b": 4.095, "c": 7.255}, "sites": [["Zr", "2a", 0.25, 0.25, 0.1445], ["Mo", "2b", 0.25, 0.75, 0.5076], ["Si", "2a", 0.25, 0.25, 0.7577]]}}, "values": {"formation_energy_eV_per_atom": -0.685, "energy_above_hull_meV_per_atom": 77, "cohesive_energy_eV_per_atom": 6.01, "band_gap_eV": 0.0, "states_at_fermi_level_per_eV_per_atom": 0.49, "unenhanced_sommerfeld_coefficient_mJ_per_K2_per_mol_of_atoms": 1.16, "density_g_per_cm3": 6.99, "volume_Å3_per_atom": 17.05, "magnetic_order": "none", "dimensions_of_bonding": 3, "is_polar": false, "nearest_neighbours_Å": {"Mo–Si": 2.57, "Zr–Si": 2.77}, "neighbours": {"Zr": "5 Si (4 at 2.77 and 1 at 2.81 Å), 4 Mo (2 at 3.06 and 2 at 3.33 Å) and 6 Zr (4 at 3.40 and 2 at 3.46 Å)", "Mo": "4 Si (2 at 2.57 and 2 at 2.72 Å), 4 Mo at 2.68 Å and 4 Zr (2 at 3.06 and 2 at 3.33 Å)", "Si": "4 Mo (2 at 2.57 and 2 at 2.72 Å) and 5 Zr (4 at 2.77 and 1 at 2.81 Å)"}, "shortest_distances_of_other_pairs_Å": {"Si–Si": 3.46}, "lowest_mixture_of_other_formulas": [{"formula": "Zr2MoSi2", "space_group": "P4/mbm", "share_of_atoms": 0.833, "formation_energy_eV_per_atom": -0.842, "structure_is_from": "Alexandria"}, {"formula": "Mo", "share_of_atoms": 0.167}], "energy_above_that_mixture_meV_per_atom": 17}, "notes_on_the_results": {"notes": ["The crystal lies 77 meV per atom above another structure of this formula, one from the Materials Project in space group Pnma. That structure has a formation energy of −0.762 eV per atom and 16.9 Å³ per atom, and is listed with 12 atoms in its primitive cell. On its own mesh of k-points, that structure's gap is zero in r²SCAN. The Materials Project or the COD lists a sample in that space group.", "No lower state came from starting with parallel or opposed spins."]}, "run_times": {"relaxation_and_ground_state": ["The learned potential PET-MAD, first guess at the structure, which DFT may not use (6 atoms): 11 s on 4 vCPUs (Intel Xeon).", "r²SCAN single point, 10 runs: from 8 s (6 atoms, 320 k-points, light settings) to 33 s (12 atoms, 160 k-points, spin-polarised, light settings) on 4 vCPUs (Intel Xeon), summing to 2.6 min.", "r²SCAN single point, 3 runs (12 atoms, spin-polarised, light settings): from 9 s (168 k-points) to 11 s (150 k-points) on 16 vCPUs (Intel Xeon), summing to 30 s.", "r²SCAN relaxation (6 atoms, 392 k-points, 7 steps): 24 s on 4 vCPUs (Intel Xeon).", "r²SCAN relaxation (6 atoms, 880 k-points, 5 steps): 8 s on 16 vCPUs (Intel Xeon).", "r²SCAN single point with band energies (6 atoms, 448 k-points, bands at 360 k-points): 7 s on 16 vCPUs (Intel Xeon).", "Together these used 25 vCPU-minutes."]}}